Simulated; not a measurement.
{"formula": "Rb2Os3O5Cl7", "space_group": "C2/c", "property": "vacancy", "of": {"defect": "Os vacancy", "charge": 0}, "method": {"name": "r²SCAN supercell, relaxed in a fixed cell", "program": "dft", "known_error": "In 25 pure metals the vacancy's energy was 0.3 eV from the measured one on average and up to 1.1 eV off; no alloy or metallic compound was checked, and of magnetic compounds only two oxides, whose O vacancies were 0.3 and 0.9 eV too high."}, "notes": ["An element's sites are numbered in the order in which the structure lists them.", "The values leave out spin–orbit coupling.", "The remaining notes are on the crystal's structure and ground state.", "Without a U, r²SCAN can turn an insulating oxide or halide with moments into a metal.", "r²SCAN can give a metal moments that are too large, or that the real one lacks, and can choose the wrong order."], "structure": {"cell": {"a": 16.961, "b": 8.518, "c": 10.511, "beta": 108.23}, "sites": [["Rb", "8f", 0.2153, 0.0438, 0.359], ["Os", "4e", 0, 0.443, 0.25], ["Os", "8f", 0.0014, 0.2108, 0.9578], ["O", "4a", 0, 0, 0], ["O", "8f", 0.0004, 0.2933, 0.1204], ["O", "8f", 0.0004, 0.4025, 0.8765], ["Cl", "4e", 0, 0.9171, 0.25], ["Cl", "8f", 0.1459, 0.2019, 0.6175], ["Cl", "8f", 0.1485, 0.2116, 0.0314], ["Cl", "8f", 0.1482, 0.4393, 0.3237]], "relaxed_in": "r²SCAN", "starting_structure": "a guess, made by putting other elements into another crystal's structure, and relaxing or resizing it with learned potentials"}, "values": {"formation_energy_with_its_atom_put_in_its_element_eV": null, "element_as": null, "change_of_net_moment_muB": null}, "ground_state": {"method": "r²SCAN", "program": "dft", "energy_above_hull_meV_per_atom": 0, "magnetic_order": "antiferromagnetic"}, "notes_on_the_results": {"notes": ["Its energy isn't settled. It changes the moments of atoms over 5.0 Å away by up to 0.5 μB, so the supercell has left the crystal's magnetic state. In a supercell of 102 atoms that repeats every 12.0 Å, the calculation gave 4.25 eV for the vacancy on Os2, against hcp Os (space group P6_3/mmc). A lone vacancy's energy in this crystal may be very different, so nothing here counts as a value. A learned potential (PET-OMat) gave DFT its first guess.", "The remaining notes are on the crystal's structure and ground state.", "Spin–orbit coupling takes the ground state's density of states at the Fermi level from 0.10 to 0.00 per eV per atom."]}, "run_times": {"this_property": ["The learned potential PET-OMat, relaxations of a supercell with a vacancy (101 atoms, 2 defect positions): 2.9 min on 16 vCPUs (AMD EPYC).", "r²SCAN relaxation in a fixed cell, 8 runs (8 k-points, spin-polarised): from 2.8 min (101 atoms, 7 steps) to 47 min (101 atoms, 20 steps) on 16 vCPUs, summing to 1.9 h.", "r²SCAN single point, 16 runs (spin-polarised): from 42 s (34 atoms, 81 k-points) to 19 min (101 atoms, 8 k-points) on 16 vCPUs, summing to 1.8 h.", "Together these used 60 vCPU-hours.", "Its runs, timed or not, include those on the perfect crystal, but not any shared ones behind its element's energy."]}}